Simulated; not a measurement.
{"formula": "Mn2TiAl", "space_group": "Fm-3m", "property": "relaxed structure and formation energy", "method": {"name": "r²SCAN", "program": "dft", "known_error": "On magnetic metals in our tests, it missed measured formation enthalpies by 0.08 eV per atom and volumes by 2% on average. Its competing phases and elements may have used any of our builds. Put on one zero, their energies agreed within 0.13 meV per atom in nine of ten, but about one magnetic run in fifty ended in another state."}, "notes": ["A learned potential took the relaxation's first steps, and DFT finished it. No distortion of lower symmetry was looked for, except any that an order of spins or orbitals brings, so the crystal may be unstable against one.", "The hull is built from a list of measured and predicted phases of these elements, in the same method. Most of those were relaxed by a learned potential and then loosely by DFT, which in a few left the potential's cell as it was.", "In our tests the cohesive energies of 22 transition metals missed by 0.4 eV per atom on average, and a compound carries its elements' errors in proportion.", "The states at the Fermi level are averaged over about 0.1 eV.", "Our list of phases has no other structure of this formula, so none was compared.", "The relaxed crystal is itself among the listed phases, one from the Materials Project.", "r²SCAN can give a metal moments that are too large, or that the real one lacks, and can choose the wrong order."], "structure": {"cell": {"a": 5.985}, "sites": [["Mn", "8c", 0.25, 0.25, 0.25], ["Ti", "4a", 0, 0, 0], ["Al", "4b", 0.5, 0.5, 0.5]], "relaxed_in": "r²SCAN", "before_relaxation": {"source": "a calculated one from the Open Quantum Materials Database", "space_group": "Fm-3m", "cell": {"a": 5.927}, "sites": [["Mn", "8c", 0.25, 0.25, 0.25], ["Ti", "4a", 0, 0, 0], ["Al", "4b", 0.5, 0.5, 0.5]]}}, "values": {"formation_energy_eV_per_atom": -0.299, "energy_above_hull_meV_per_atom": 0, "cohesive_energy_eV_per_atom": 3.98, "band_gap_eV": 0.0, "states_at_fermi_level_per_eV_per_atom": 0.47, "unenhanced_sommerfeld_coefficient_mJ_per_K2_per_mol_of_atoms": 1.11, "density_g_per_cm3": 5.72, "volume_Å3_per_atom": 13.4, "magnetic_order": "ferrimagnetic", "kind_of_order_is_decided_in_this_method": true, "net_moment_μB_per_formula_unit": 3.28, "dimensions_of_bonding": 3, "is_polar": false, "nearest_neighbours_Å": {"Mn–Al": 2.59, "Mn–Ti": 2.59}, "neighbours": {"Mn": "4 Ti at 2.59 Å, 4 Al at 2.59 Å and 6 Mn at 2.99 Å", "Ti": "8 Mn at 2.59 Å and 6 Al at 2.99 Å", "Al": "8 Mn at 2.59 Å and 6 Ti at 2.99 Å"}, "lowest_mixture_of_other_formulas": [{"formula": "Ti3Mn8Al5", "space_group": "I4/mmm", "share_of_atoms": 0.706, "formation_energy_eV_per_atom": -0.321, "structure_is_from": "our own calculations"}, {"formula": "TiMn2", "space_group": "Cmcm", "share_of_atoms": 0.176, "formation_energy_eV_per_atom": -0.107, "structure_is_from": "the Materials Project"}, {"formula": "Ti2MnAl", "space_group": "F-43m", "share_of_atoms": 0.118, "formation_energy_eV_per_atom": -0.368, "structure_is_from": "the Materials Project"}], "energy_above_that_mixture_meV_per_atom": -10}, "notes_on_the_results": {"notes": ["The formation energy is relative to antiferromagnetic δ-Mn (lower in r²SCAN than its usual form), ω-Ti (lower in r²SCAN than its usual form) and fcc Al."]}, "run_times": {"relaxation_and_ground_state": ["The learned potential PET-OMat, first guess at the structure, which DFT may not use (4 atoms): 7 s on 4 vCPUs (Intel Xeon).", "r²SCAN single point, 2 runs (4 atoms, spin-polarised): 7 s (6×6×6 k-mesh) and 8 s (8×8×8 k-mesh, light settings) on 4 vCPUs (AMD EPYC).", "r²SCAN relaxation (4 atoms, 9×9×9 k-mesh, spin-polarised, 6 steps): 11 s on 4 vCPUs (AMD EPYC).", "r²SCAN relaxation, 3 runs (spin-polarised): from 10 s (4 atoms, 16×16×16 k-mesh, 5 steps) to 13 s (8 atoms, 392 k-points, 8 steps) on 16 vCPUs (AMD EPYC), summing to 36 s.", "r²SCAN single point, 14 runs (light settings): from 5 s (4 atoms, 9×9×9 k-mesh) to 22 s (8 atoms, 432 k-points, spin-polarised) on 4 vCPUs (AMD EPYC), summing to 2.3 min.", "r²SCAN single point, 2 runs (8 atoms, 864 k-points, spin-polarised): 7 to 9 s each on 16 vCPUs (AMD EPYC).", "r²SCAN single point with band energies (4 atoms, 16×16×16 k-mesh, bands at 145 k-points, spin-polarised): 14 s on 4 vCPUs (AMD EPYC).", "Together these used 26 vCPU-minutes."]}}